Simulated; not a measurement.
{"material": "amorphous Ti₀.₉Sm₀.₁O₁.₉₅ on Si", "family": "amorphous insulators on silicon, germanium and other cubic channels", "design": {"channel": "Si", "host": "Ti", "guest": "Sm", "share": 0.1, "nitrogen": 0}, "what": "one periodic stack of amorphous Ti₀.₉Sm₀.₁O₁.₉₅ and Si(001), with two interfaces", "formula": "Sm4Ti35O92Si88", "method": "A stack is periodic, with two abrupt interfaces on Si(001), and has no native oxide, interlayer, hydrogen or fixed charge. The insulator has just enough extra anions to take the electrons of the faces' cut bonds. The insulator was melted and quenched between the faces by the learned potential PET-MAD, with every mass set to 25 u, under restraints that keep the channel whole, its back bonds free of anions, the anions apart and the film unpolarised. Then r²SCAN relaxed it for up to about eight steps at one k-point, with the channel's inner planes held, and lined up the two sides by the potentials at their atoms. The insulator's edges are medians over 6 cells of the glass alone, which PET-MAD quenched and r²SCAN relaxed. They are from PBE0 with 1/ε∞ of exact exchange, in one snapshot of PET-MAD's zero-point and 300 K vibrations. The channel's edges are HSE06's at r²SCAN's lattice, with the valence edge raised as spin–orbit coupling raises r²SCAN's. The code is our DFT code, but for the channel's lattice and spin–orbit shift and the glass's ε∞, which are VASP's.", "check_against_measurements": {"summary": "This method failed its check, against internal photoemission from one group on 12 channels and photoemission from seven groups on silicon. Between channels, a change in the insulator's conduction edge over the channel's valence edge was 0.68 eV off (root mean square), where 0.5 was allowed and predicting no change gives 0.70. A change of insulator was 0.69 eV off for electrons, against 0.64, and 0.87 for holes, against 0.92. Without silica, both were about twice as far off as predicting no change. Against internal photoemission, the conduction edges of insulators other than silica lay 0.5 eV too low on silicon, on average, and 0.5 eV too high on germanium. Barriers for holes were 0.7 eV too high on average, and Al₂O₃'s and HfO₂'s on silicon 0.9 to 2.3 eV too high. Nine of the alloy channels weren't compared, SiGe among them. The channel's gap, which the barrier for electrons subtracts, is unchecked, as are the density, the permittivity and the bonds.", "properties": {}}, "known_limit": "Where our DFT code holds a lanthanide's 4f shell in the core, it uses pslibrary's PAW files with an added f projector. That projector was set by agreement with VASP, so a repeat in VASP isn't wholly independent.", "caveats": ["The potential feels no long-range field, and it sets where the ions near the interface end up, and so the interface's dipole. Melting eight pairs again in r²SCAN moved their mean barriers by up to 0.7 eV, and the standard errors leave that out.", "A stack has a gap if r²SCAN gives it over 0.3 eV at its one k-point. The others are averaged in, and the mean is unsound if they are the majority.", "The learned potential treated Sm as Y. DFT has Sm with its 4f shell in the core, so the edges leave out any 4f levels.", "By our own rule, a cell is partly crystallised if its cations' strongest Bragg peak is over half a perfect crystal's. Glassy ones have 0.15 to 0.4 of it, and some lie between.", "The hybrid's gaps of these glasses can miss those of real films by about 2 eV either way. Silica's is 9.9 eV against a measured 8.9 (Afanas'ev and Stesmans, 2000)."], "against_photoemission": "This very pair wasn't compared. In the check's TiO₂ on Si, the barrier for holes is 1.13 eV above one group's measured value. This design may miss by another amount.", "this_stack": {"electron_barrier_ev": 0.321, "hole_barrier_ev": 3.31, "r2scan_gap_at_one_k_point_ev": 0.077}, "mean_of_all_stacks": {"electron_barrier_ev": 0.217, "hole_barrier_ev": 3.417, "percent_with_a_gap": 50.0}, "partly_crystallised": false, "strongest_bragg_peak_of_the_cations": 0.245, "mean_atom_of_the_channel_faces": {"bonds_to_insulator_anions": 2.0, "bonds_to_insulator_cations": 0.0, "bonds_along_the_face": 0.0, "share_with_under_four_bonds": 0.062}, "largest_force_left_ev_angstrom": 0.088, "quench_ps": 13.8, "structure_from_learned_potential": {"lattice_angstrom": [[10.88, 0.0, 0.0], [0.0, 10.88, 0.0], [0.0, 0.0, 30.2]], "sites_fractional": [["Si", 0.98, 0.9654, 0.4517], ["Si", 0.2682, 0.2637, 0.4483], ["Si", 0.9674, 0.4748, 0.4436], ["Si", 0.2778, 0.7658, 0.4528], ["Si", 0.4771, 0.9814, 0.4538], ["Si", 0.763, 0.268, 0.4512], ["Si", 0.476, 0.4688, 0.4499], ["Si", 0.7735, 0.7563, 0.4465], ["Si", 0.1227, 0.37, 0.4049], ["Si", 0.375, 0.1196, 0.4051], ["Si", 0.1286, 0.8676, 0.4072], ["Si", 0.3775, 0.6218, 0.4068], ["Si", 0.6218, 0.369, 0.4045], ["Si", 0.8749, 0.1195, 0.4093], ["Si", 0.6222, 0.8727, 0.4087], ["Si", 0.8716, 0.6199, 0.3988], ["Si", 0.9973, 0.2437, 0.3612], ["Si", 0.2466, 0.9977, 0.3609], ["Si", 0.0034, 0.7489, 0.3595], ["Si", 0.2475, 0.5006, 0.3612], ["Si", 0.4983, 0.2449, 0.3598], ["Si", 0.7472, 0.9992, 0.3625], ["Si", 0.501, 0.7483, 0.3615], ["Si", 0.7421, 0.4954, 0.3583], ["Si", 0.125, 0.125, 0.3152], ["Si", 0.375, 0.375, 0.3152], ["Si", 0.125, 0.625, 0.3152], ["Si", 0.375, 0.875, 0.3152], ["Si", 0.625, 0.125, 0.3152], ["Si", 0.875, 0.375, 0.3152], ["Si", 0.625, 0.625, 0.3152], ["Si", 0.875, 0.875, 0.3152], ["Si", 0.0, 0.0, 0.2702], ["Si", 0.25, 0.25, 0.2702], ["Si", 0.0, 0.5, 0.2702], ["Si", 0.25, 0.75, 0.2702], ["Si", 0.5, 0.0, 0.2702], ["Si", 0.75, 0.25, 0.2702], ["Si", 0.5, 0.5, 0.2702], ["Si", 0.75, 0.75, 0.2702], ["Si", 0.125, 0.375, 0.2252], ["Si", 0.375, 0.125, 0.2252], ["Si", 0.125, 0.875, 0.2252], ["Si", 0.375, 0.625, 0.2252], ["Si", 0.625, 0.375, 0.2252], ["Si", 0.875, 0.125, 0.2252], ["Si", 0.625, 0.875, 0.2252], ["Si", 0.875, 0.625, 0.2252], ["Si", 0.0, 0.25, 0.1801], ["Si", 0.25, 0.0, 0.1801], ["Si", 0.0, 0.75, 0.1801], ["Si", 0.25, 0.5, 0.1801], ["Si", 0.5, 0.25, 0.1801], ["Si", 0.75, 0.0, 0.1801], ["Si", 0.5, 0.75, 0.1801], ["Si", 0.75, 0.5, 0.1801], ["Si", 0.125, 0.125, 0.1351], ["Si", 0.375, 0.375, 0.1351], ["Si", 0.125, 0.625, 0.1351], ["Si", 0.375, 0.875, 0.1351], ["Si", 0.625, 0.125, 0.1351], ["Si", 0.875, 0.375, 0.1351], ["Si", 0.625, 0.625, 0.1351], ["Si", 0.875, 0.875, 0.1351], ["Si", 0.0017, 0.9965, 0.0889], ["Si", 0.2494, 0.2551, 0.0911], ["Si", 0.9983, 0.499, 0.0884], ["Si", 0.2544, 0.7514, 0.0891], ["Si", 0.5023, 0.9945, 0.0917], ["Si", 0.7496, 0.2542, 0.0893], ["Si", 0.4952, 0.5019, 0.089], ["Si", 0.7565, 0.7455, 0.0895], ["Si", 0.1298, 0.3791, 0.0433], ["Si", 0.3807, 0.1277, 0.0514], ["Si", 0.1396, 0.8835, 0.0437], ["Si", 0.3747, 0.6281, 0.0413], ["Si", 0.6233, 0.3806, 0.0442], ["Si", 0.884, 0.1311, 0.0449], ["Si", 0.6277, 0.868, 0.046], ["Si", 0.8652, 0.6126, 0.0431], ["Si", 0.0306, 0.2327, 0.9996], ["Si", 0.2479, 0.0364, 0.0014], ["Si", 0.0934, 0.7704, 0.9815], ["Si", 0.2204, 0.5304, 0.9969], ["Si", 0.5157, 0.2278, 0.0051], ["Si", 0.7221, 0.0323, 0.0115], ["Si", 0.5273, 0.73, 0.9978], ["Si", 0.7236, 0.5156, 0.9946], ["O", 0.7596, 0.451, 0.5565], ["O", 0.6314, 0.6334, 0.6713], ["O", 0.414, 0.837, 0.6308], ["O", 0.2737, 0.4983, 0.9481], ["Ti", 0.3476, 0.8465, 0.9214], ["O", 0.8666, 0.3747, 0.4621], ["O", 0.8382, 0.064, 0.6527], ["O", 0.2259, 0.2814, 0.5803], ["O", 0.2345, 0.9854, 0.6428], ["O", 0.1347, 0.2569, 0.6691], ["O", 0.4973, 0.0917, 0.8974], ["O", 0.0114, 0.8855, 0.6206], ["Ti", 0.2735, 0.9498, 0.762], ["O", 0.2975, 0.3994, 0.6999], ["Ti", 0.8005, 0.338, 0.5982], ["O", 0.6878, 0.8631, 0.6366], ["Sm", 0.5224, 0.7833, 0.7066], ["Ti", 0.2039, 0.1383, 0.5486], ["O", 0.9647, 0.3089, 0.6], ["Ti", 0.9528, 0.8292, 0.8955], ["O", 0.7243, 0.1926, 0.5839], ["Ti", 0.841, 0.0618, 0.8539], ["O", 0.9114, 0.8313, 0.7005], ["O", 0.3765, 0.3436, 0.8825], ["Ti", 0.1454, 0.7069, 0.8205], ["O", 0.4244, 0.2619, 0.9646], ["O", 0.4968, 0.5322, 0.8467], ["O", 0.3305, 0.0481, 0.5666], ["O", 0.3761, 0.8741, 0.4666], ["O", 0.6254, 0.1286, 0.9895], ["O", 0.297, 0.4747, 0.616], ["O", 0.3689, 0.6916, 0.8882], ["O", 0.0097, 0.7695, 0.543], ["O", 0.3802, 0.6147, 0.7013], ["O", 0.2293, 0.6995, 0.4978], ["O", 0.3864, 0.4104, 0.7832], ["O", 0.633, 0.4347, 0.7374], ["Ti", 0.6466, 0.5212, 0.7998], ["Ti", 0.8863, 0.5648, 0.8427], ["O", 0.1582, 0.5339, 0.742], ["O", 0.1658, 0.8302, 0.7796], ["Ti", 0.109, 0.3907, 0.6078], ["O", 0.7963, 0.1793, 0.8929], ["O", 0.9163, 0.1703, 0.8096], ["Sm", 0.0456, 0.0817, 0.6535], ["O", 0.6248, 0.6238, 0.9809], ["O", 0.0991, 0.6219, 0.9903], ["O", 0.1079, 0.8202, 0.8649], ["O", 0.0681, 0.0777, 0.5774], ["Ti", 0.5033, 0.0202, 0.8416], ["Ti", 0.6678, 0.5686, 0.5282], ["O", 0.8691, 0.6652, 0.6257], ["O", 0.7269, 0.6348, 0.8391], ["O", 0.378, 0.1867, 0.6446], ["O", 0.1946, 0.55, 0.8575], ["O", 0.0852, 0.4803, 0.6616], ["Ti", 0.4576, 0.6909, 0.833], ["Ti", 0.1623, 0.0147, 0.8624], ["Ti", 0.32, 0.5174, 0.8903], ["Ti", 0.8311, 0.9663, 0.7309], ["Sm", 0.7084, 0.8258, 0.8109], ["Ti", 0.269, 0.8345, 0.659], ["O", 0.3216, 0.0131, 0.9547], ["O", 0.4814, 0.8098, 0.9559], ["O", 0.459, 0.1998, 0.7296], ["Sm", 0.7766, 0.2867, 0.7711], ["O", 0.6235, 0.6649, 0.5735], ["O", 0.444, 0.967, 0.7755], ["O", 0.9996, 0.6429, 0.807], ["O", 0.8213, 0.9601, 0.5634], ["Ti", 0.251, 0.5446, 0.6666], ["O", 0.5614, 0.0411, 0.5901], ["O", 0.5653, 0.6708, 0.7774], ["O", 0.5375, 0.5126, 0.4965], ["O", 0.9836, 0.0692, 0.7255], ["O", 0.906, 0.415, 0.8714], ["Ti", 0.708, 0.7073, 0.6232], ["Ti", 0.0974, 0.3774, 0.7156], ["Ti", 0.5561, 0.0595, 0.7335], ["O", 0.8727, 0.8618, 0.4605], ["O", 0.5162, 0.3965, 0.6413], ["Ti", 0.4601, 0.328, 0.8278], ["O", 0.2146, 0.15, 0.8908], ["Ti", 0.3078, 0.2214, 0.7076], ["O", 0.9195, 0.67, 0.8896], ["O", 0.7167, 0.12, 0.734], ["O", 0.6688, 0.8908, 0.7388], ["O", 0.0334, 0.9961, 0.5006], ["Ti", 0.0945, 0.6366, 0.5273], ["O", 0.5246, 0.0519, 0.4978], ["O", 0.2158, 0.7932, 0.9505], ["O", 0.7383, 0.6753, 0.4899], ["O", 0.016, 0.5545, 0.485], ["O", 0.9759, 0.8275, 0.9561], ["O", 0.6271, 0.3489, 0.819], ["O", 0.9955, 0.017, 0.8796], ["O", 0.8657, 0.9373, 0.7861], ["Ti", 0.5891, 0.1611, 0.5394], ["O", 0.1572, 0.7024, 0.6566], ["Ti", 0.4147, 0.0182, 0.6207], ["O", 0.3212, 0.6663, 0.7967], ["Ti", 0.3977, 0.3235, 0.6088], ["O", 0.3243, 0.8439, 0.715], ["O", 0.1816, 0.2705, 0.7552], ["Ti", 0.9834, 0.7559, 0.655], ["O", 0.321, 0.9369, 0.868], ["O", 0.6644, 0.0408, 0.8267], ["O", 0.975, 0.2846, 0.9537], ["O", 0.212, 0.1956, 0.4914], ["O", 0.3692, 0.3687, 0.4629], ["Ti", 0.628, 0.462, 0.6794], ["Ti", 0.0486, 0.1598, 0.7693], ["O", 0.1358, 0.1311, 0.988], ["Ti", 0.3197, 0.5368, 0.7537], ["O", 0.0962, 0.5192, 0.5704], ["Ti", 0.8517, 0.3266, 0.9166], ["O", 0.9607, 0.3126, 0.7394], ["O", 0.533, 0.8404, 0.8466], ["O", 0.4818, 0.2763, 0.5585], ["O", 0.5113, 0.9987, 0.6816], ["O", 0.16, 0.0588, 0.8041], ["O", 0.7635, 0.3972, 0.6535], ["O", 0.6933, 0.2282, 0.4964], ["O", 0.8096, 0.4813, 0.7906], ["O", 0.8067, 0.894, 0.873], ["Ti", 0.3682, 0.1803, 0.9149], ["O", 0.2352, 0.0688, 0.7219], ["Ti", 0.9829, 0.932, 0.557], ["Ti", 0.7353, 0.018, 0.6114], ["O", 0.4349, 0.168, 0.82], ["O", 0.76, 0.4325, 0.9519]]}, "structure_after_r2scan": {"lattice_angstrom": [[10.88, 0.0, 0.0], [0.0, 10.88, 0.0], [0.0, 0.0, 30.2]], "sites_fractional": [["Si", 0.9755, 0.9671, 0.4496], ["Si", 0.2725, 0.2662, 0.4471], ["Si", 0.9681, 0.4788, 0.4437], ["Si", 0.2799, 0.7691, 0.4526], ["Si", 0.4775, 0.9837, 0.4534], ["Si", 0.767, 0.2706, 0.4509], ["Si", 0.4783, 0.4708, 0.4504], ["Si", 0.7746, 0.756, 0.4441], ["Si", 0.1237, 0.3728, 0.4058], ["Si", 0.377, 0.1213, 0.4046], ["Si", 0.1291, 0.8696, 0.4077], ["Si", 0.3789, 0.6237, 0.4074], ["Si", 0.6231, 0.3705, 0.4052], ["Si", 0.8742, 0.122, 0.4083], ["Si", 0.6216, 0.8735, 0.4088], ["Si", 0.8738, 0.6203, 0.3975], ["Si", 0.9989, 0.2462, 0.3611], ["Si", 0.2476, 0.9985, 0.3606], ["Si", 0.0053, 0.7506, 0.359], ["Si", 0.2489, 0.5016, 0.3613], ["Si", 0.5002, 0.2466, 0.3596], ["Si", 0.747, 0.9994, 0.362], ["Si", 0.5012, 0.7492, 0.3611], ["Si", 0.7426, 0.4954, 0.358], ["Si", 0.125, 0.125, 0.3152], ["Si", 0.375, 0.375, 0.3152], ["Si", 0.125, 0.625, 0.3152], ["Si", 0.375, 0.875, 0.3152], ["Si", 0.625, 0.125, 0.3152], ["Si", 0.875, 0.375, 0.3152], ["Si", 0.625, 0.625, 0.3152], ["Si", 0.875, 0.875, 0.3152], ["Si", 0.0, 0.0, 0.2702], ["Si", 0.25, 0.25, 0.2702], ["Si", 0.0, 0.5, 0.2702], ["Si", 0.25, 0.75, 0.2702], ["Si", 0.5, 0.0, 0.2702], ["Si", 0.75, 0.25, 0.2702], ["Si", 0.5, 0.5, 0.2702], ["Si", 0.75, 0.75, 0.2702], ["Si", 0.125, 0.375, 0.2252], ["Si", 0.375, 0.125, 0.2252], ["Si", 0.125, 0.875, 0.2252], ["Si", 0.375, 0.625, 0.2252], ["Si", 0.625, 0.375, 0.2252], ["Si", 0.875, 0.125, 0.2252], ["Si", 0.625, 0.875, 0.2252], ["Si", 0.875, 0.625, 0.2252], ["Si", 0.0, 0.25, 0.1801], ["Si", 0.25, 0.0, 0.1801], ["Si", 0.0, 0.75, 0.1801], ["Si", 0.25, 0.5, 0.1801], ["Si", 0.5, 0.25, 0.1801], ["Si", 0.75, 0.0, 0.1801], ["Si", 0.5, 0.75, 0.1801], ["Si", 0.75, 0.5, 0.1801], ["Si", 0.125, 0.125, 0.1351], ["Si", 0.375, 0.375, 0.1351], ["Si", 0.125, 0.625, 0.1351], ["Si", 0.375, 0.875, 0.1351], ["Si", 0.625, 0.125, 0.1351], ["Si", 0.875, 0.375, 0.1351], ["Si", 0.625, 0.625, 0.1351], ["Si", 0.875, 0.875, 0.1351], ["Si", 0.9993, 0.9978, 0.0892], ["Si", 0.2503, 0.2547, 0.091], ["Si", 0.9917, 0.506, 0.0891], ["Si", 0.2547, 0.7507, 0.0899], ["Si", 0.4974, 0.0012, 0.0909], ["Si", 0.7483, 0.2548, 0.0896], ["Si", 0.4961, 0.5013, 0.0888], ["Si", 0.7541, 0.7464, 0.0905], ["Si", 0.1251, 0.3812, 0.047], ["Si", 0.3817, 0.1357, 0.0473], ["Si", 0.1374, 0.8819, 0.0459], ["Si", 0.3727, 0.6267, 0.0413], ["Si", 0.6273, 0.3831, 0.0438], ["Si", 0.8832, 0.1336, 0.0448], ["Si", 0.6231, 0.8694, 0.048], ["Si", 0.8767, 0.6356, 0.0418], ["Si", 0.0303, 0.2397, 0.0008], ["Si", 0.2371, 0.0363, 0.005], ["Si", 0.0994, 0.7703, 0.9826], ["Si", 0.2111, 0.5299, 0.9999], ["Si", 0.5217, 0.2369, 0.002], ["Si", 0.7182, 0.0337, 0.0142], ["Si", 0.5256, 0.732, 0.9993], ["Si", 0.7307, 0.5269, 0.9986], ["O", 0.7744, 0.4543, 0.5556], ["O", 0.6505, 0.6377, 0.666], ["O", 0.4264, 0.8578, 0.6355], ["O", 0.2509, 0.4954, 0.9495], ["Ti", 0.3448, 0.8565, 0.9249], ["O", 0.8679, 0.379, 0.4631], ["O", 0.8416, 0.0722, 0.6569], ["O", 0.2363, 0.293, 0.5806], ["O", 0.2458, 0.0003, 0.6499], ["O", 0.1587, 0.288, 0.6696], ["O", 0.501, 0.0902, 0.9028], ["O", 0.0169, 0.9078, 0.6203], ["Ti", 0.2982, 0.9892, 0.7668], ["O", 0.3107, 0.4406, 0.7003], ["Ti", 0.817, 0.3407, 0.5962], ["O", 0.6944, 0.8673, 0.6383], ["Sm", 0.5586, 0.8077, 0.701], ["Ti", 0.2198, 0.1505, 0.5485], ["O", 0.9828, 0.3064, 0.6042], ["Ti", 0.9693, 0.8574, 0.8977], ["O", 0.7357, 0.1984, 0.585], ["Ti", 0.8706, 0.0946, 0.8555], ["O", 0.9263, 0.8587, 0.7025], ["O", 0.3798, 0.4141, 0.879], ["Ti", 0.1487, 0.7442, 0.8179], ["O", 0.4561, 0.2848, 0.957], ["O", 0.5368, 0.5683, 0.84], ["O", 0.3424, 0.0585, 0.5697], ["O", 0.3755, 0.8787, 0.468], ["O", 0.6269, 0.1288, 0.9895], ["O", 0.3117, 0.4895, 0.6131], ["O", 0.381, 0.6973, 0.8862], ["O", 0.0176, 0.7798, 0.5442], ["O", 0.3792, 0.6607, 0.6982], ["O", 0.2324, 0.7007, 0.498], ["O", 0.4053, 0.4468, 0.7797], ["O", 0.659, 0.4608, 0.7351], ["Ti", 0.6733, 0.5583, 0.7954], ["Ti", 0.9095, 0.5961, 0.8412], ["O", 0.166, 0.5652, 0.7468], ["O", 0.186, 0.869, 0.7786], ["Ti", 0.1226, 0.4028, 0.6092], ["O", 0.8136, 0.2141, 0.8913], ["O", 0.9531, 0.2014, 0.8119], ["Sm", 0.0538, 0.1127, 0.65], ["O", 0.6261, 0.629, 0.9834], ["O", 0.0908, 0.6221, 0.9933], ["O", 0.1169, 0.8552, 0.8637], ["O", 0.0841, 0.084, 0.5735], ["Ti", 0.5302, 0.0509, 0.8452], ["Ti", 0.6761, 0.5679, 0.5263], ["O", 0.8887, 0.6831, 0.6268], ["O", 0.7518, 0.6611, 0.8391], ["O", 0.3867, 0.2057, 0.6448], ["O", 0.1712, 0.5921, 0.8554], ["O", 0.1022, 0.5075, 0.6607], ["Ti", 0.4708, 0.7193, 0.8332], ["Ti", 0.1847, 0.0424, 0.8666], ["Ti", 0.2866, 0.5539, 0.8944], ["Ti", 0.8491, 0.0021, 0.7289], ["Sm", 0.7355, 0.8547, 0.8103], ["Ti", 0.2901, 0.8544, 0.6695], ["O", 0.2949, 0.9867, 0.9586], ["O", 0.4806, 0.8107, 0.9566], ["O", 0.4733, 0.2335, 0.7287], ["Sm", 0.8013, 0.3121, 0.7751], ["O", 0.6403, 0.6706, 0.571], ["O", 0.4629, 0.0321, 0.783], ["O", 0.9967, 0.703, 0.8029], ["O", 0.8255, 0.9673, 0.5665], ["Ti", 0.2662, 0.5721, 0.6613], ["O", 0.5721, 0.0474, 0.59], ["O", 0.5938, 0.7038, 0.7731], ["O", 0.5405, 0.5139, 0.4974], ["O", 0.0019, 0.1033, 0.7252], ["O", 0.9242, 0.447, 0.8721], ["Ti", 0.7274, 0.7154, 0.6195], ["Ti", 0.1153, 0.414, 0.7169], ["Ti", 0.5737, 0.0941, 0.7325], ["O", 0.8718, 0.8612, 0.4599], ["O", 0.5279, 0.4072, 0.6417], ["Ti", 0.4808, 0.3932, 0.828], ["O", 0.2501, 0.1754, 0.8961], ["Ti", 0.3206, 0.2535, 0.7071], ["O", 0.9372, 0.6999, 0.8895], ["O", 0.73, 0.1561, 0.7327], ["O", 0.6853, 0.931, 0.7393], ["O", 0.0213, 0.005, 0.4989], ["Ti", 0.0961, 0.6433, 0.5266], ["O", 0.5248, 0.0568, 0.4977], ["O", 0.218, 0.764, 0.9477], ["O", 0.7447, 0.6715, 0.4877], ["O", 0.0125, 0.5618, 0.4856], ["O", 0.9914, 0.8477, 0.9578], ["O", 0.6473, 0.3883, 0.8175], ["O", 0.0183, 0.053, 0.8845], ["O", 0.884, 0.9833, 0.7854], ["Ti", 0.5958, 0.162, 0.5386], ["O", 0.1699, 0.733, 0.6588], ["Ti", 0.4249, 0.0344, 0.6231], ["O", 0.3357, 0.6948, 0.7968], ["Ti", 0.4111, 0.3373, 0.6071], ["O", 0.3669, 0.8887, 0.7222], ["O", 0.2029, 0.3069, 0.7559], ["Ti", 0.9968, 0.7827, 0.6562], ["O", 0.3278, 0.9467, 0.8698], ["O", 0.6873, 0.0774, 0.83], ["O", 0.9869, 0.3031, 0.9549], ["O", 0.2194, 0.195, 0.4906], ["O", 0.3716, 0.3707, 0.4639], ["Ti", 0.6493, 0.4689, 0.6768], ["Ti", 0.0784, 0.1878, 0.7689], ["O", 0.1293, 0.1325, 0.9894], ["Ti", 0.3294, 0.5738, 0.7512], ["O", 0.1013, 0.5261, 0.5705], ["Ti", 0.8691, 0.3581, 0.9174], ["O", 0.9833, 0.3413, 0.739], ["O", 0.5489, 0.8679, 0.8445], ["O", 0.493, 0.2833, 0.5579], ["O", 0.5369, 0.0346, 0.6789], ["O", 0.1863, 0.0946, 0.809], ["O", 0.7829, 0.402, 0.651], ["O", 0.7025, 0.2279, 0.4972], ["O", 0.8387, 0.5158, 0.7884], ["O", 0.8284, 0.9292, 0.8744], ["Ti", 0.4041, 0.2301, 0.9019], ["O", 0.2482, 0.1048, 0.7269], ["Ti", 0.988, 0.9427, 0.5551], ["Ti", 0.7404, 0.0272, 0.6137], ["O", 0.4634, 0.2249, 0.84], ["O", 0.772, 0.4518, 0.9537]]}, "definitions": "The barrier for holes is the channel's valence edge less the insulator's, and that for electrons is the insulator's conduction edge less the channel's. By our own rule, the glass's valence edge passes over one filled level for every 20 anions, which in oxides usually puts it 0.2 to 0.7 eV under the highest, and with nitrogen can put it further. Its conduction edge passes over up to as many empty levels that are spread over fewer than ten atoms.", "run_times": ["r²SCAN and HSE06 on the channel's crystal in our DFT code (8 atoms): 26 s on 16 vCPUs (Intel Xeon).", "melt, quench and vibrations of the glass with PET-MAD, 6 runs (103 atoms): 820 to 1,685 s each on 4 vCPUs (AMD EPYC, Intel Xeon).", "r²SCAN relaxation of the glass in our DFT code, 6 runs (103 atoms): 212 to 670 s each on 16 vCPUs (AMD EPYC, Intel Xeon).", "levels of the glass in our DFT code, once with HSE06 and twice with dielectric-dependent PBE0, 6 runs (103 atoms): 325 to 711 s each on 16 vCPUs (AMD EPYC, Intel Xeon).", "melt and quench of the insulator on the channel with PET-MAD, 10 runs (219 atoms): 432 to 1,311 s each on 16 vCPUs (AMD EPYC, Intel Xeon).", "r²SCAN relaxation of the stack in our DFT code, 10 runs (219 atoms): 181 to 573 s each on 16 vCPUs (Intel Xeon)."]}